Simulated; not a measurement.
{"formula": "Sc3RhAl3Sn2", "space_group": "P-62m", "property": "relaxed structure and formation energy", "method": {"name": "r²SCAN", "program": "dft", "known_error": "On alloys and other crystals with few anions or none in our tests, it missed measured formation enthalpies by 0.05 eV per atom and volumes by 1.5% on average. Its competing phases and elements may have used any of our builds. Put on one zero, their energies agreed within 0.13 meV per atom in nine of ten, but about one magnetic run in fifty ended in another state."}, "notes": ["A learned potential took the relaxation's first steps, and DFT finished it. No distortion of lower symmetry was looked for, except any that an order of spins or orbitals brings, so the crystal may be unstable against one.", "The values with spin–orbit coupling rest on a further run, with no atom moved. All the others leave it out.", "The hull is built from a list of measured and predicted phases of these elements, in the same method. Most of those were relaxed by a learned potential and then loosely by DFT, which in a few left the potential's cell as it was.", "In our tests the cohesive energies of 22 transition metals missed by 0.4 eV per atom on average, and a compound carries its elements' errors in proportion.", "The states at the Fermi level are averaged over about 0.1 eV.", "The formation energy is relative to hcp Sc (ferromagnetic in r²SCAN, unlike the real metal; the moments lower that metal by about 40 meV per Sc atom), fcc Rh, fcc Al and grey Sn.", "Our list of phases has no other structure of this formula, so none was compared.", "r²SCAN puts grey tin, the reference for Sn, about 0.1 eV per atom too far below white tin, the metal (against the real difference in Mehl et al., arXiv:2010.07168). So a metal's formation energy can be about 0.1 eV too high for each Sn atom, as our fit to measured intermetallics also finds, with a wide scatter. That changes its energy above the hull only where elemental Sn is a competing phase."], "structure": {"cell": {"a": 6.972, "c": 4.158}, "sites": [["Sc", "3f", 0.3942, 0, 0], ["Rh", "1a", 0, 0, 0], ["Al", "3g", 0.775, 0, 0.5], ["Sn", "2d", "1/3", "2/3", 0.5]], "relaxed_in": "r²SCAN", "before_relaxation": {"source": "a calculated one from the Open Quantum Materials Database", "space_group": "P-62m", "cell": {"a": 7, "c": 4.161}, "sites": [["Sc", "3f", 0.3953, 0, 0], ["Rh", "1a", 0, 0, 0], ["Al", "3g", 0.774, 0, 0.5], ["Sn", "2d", "1/3", "2/3", 0.5]]}}, "values": {"formation_energy_eV_per_atom": -0.759, "energy_above_hull_meV_per_atom": 35, "cohesive_energy_eV_per_atom": 4.63, "band_gap_eV": 0.0, "states_at_fermi_level_per_eV_per_atom": 0.3, "unenhanced_sommerfeld_coefficient_mJ_per_K2_per_mol_of_atoms": 0.71, "density_g_per_cm3": 5.28, "volume_Å3_per_atom": 19.45, "magnetic_order": "none", "formation_energy_with_spin_orbit_eV_per_atom": -0.76, "band_gap_with_spin_orbit_eV": 0.0, "states_at_fermi_level_with_spin_orbit_per_eV_per_atom": 0.3, "dimensions_of_bonding": 3, "is_polar": false, "nearest_neighbours_Å": {"Rh–Al": 2.6, "Sc–Rh": 2.75, "Al–Sn": 2.78}, "neighbours": {"Sc": "1 Rh at 2.75 Å, 4 Sn at 2.99 Å and 6 Al (4 at 3.17 and 2 at 3.37 Å)", "Rh": "6 Al at 2.60 Å and 3 Sc at 2.75 Å", "Al": "2 Rh at 2.60 Å, 2 Al at 2.72 Å, 2 Sn at 2.78 Å and 6 Sc (4 at 3.17 and 2 at 3.37 Å)", "Sn": "3 Al at 2.78 Å and 6 Sc at 2.99 Å"}, "shortest_distances_of_other_pairs_Å": {"Sc–Sc": 3.71}, "lowest_mixture_of_other_formulas": [{"formula": "Sc2Rh3Al9", "space_group": "C2/c", "share_of_atoms": 0.518, "formation_energy_eV_per_atom": -0.859, "structure_is_from": "Alexandria"}, {"formula": "Sc6Sn5", "space_group": "Ibam", "share_of_atoms": 0.407, "formation_energy_eV_per_atom": -0.729, "structure_is_from": "the Materials Project"}, {"formula": "ScSn", "space_group": "I4_1/amd", "share_of_atoms": 0.074, "formation_energy_eV_per_atom": -0.695, "structure_is_by_analogy": true}], "energy_above_that_mixture_meV_per_atom": 35}, "notes_on_the_results": {"notes": ["No lower state came from starting with parallel spins."]}, "run_times": {"relaxation_and_ground_state": ["The learned potential PET-MAD, first guess at the structure, which DFT may not use (9 atoms): 10 s on 4 vCPUs (AMD EPYC).", "r²SCAN single point, 5 runs (9 atoms): from 13 s (225 k-points, light settings) to 27 s (96 k-points, spin-polarised) on 4 vCPUs (Intel Xeon), summing to 1.9 min.", "r²SCAN relaxation (9 atoms, 243 k-points, 5 steps): 32 s on 4 vCPUs (Intel Xeon).", "r²SCAN single point with band energies (9 atoms, 360 k-points, bands at 134 k-points): 15 s on 16 vCPUs (Intel Xeon).", "r²SCAN single point with density of states (9 atoms, 175 k-points, 1,400-point k-mesh for the density of states): 13 s on 4 vCPUs (AMD EPYC).", "r²SCAN+SOC single point with density of states (9 atoms, 175 k-points, 1,400-point k-mesh for the density of states): 20 s on 16 vCPUs (AMD EPYC).", "Together these used 21 vCPU-minutes."]}}